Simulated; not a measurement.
{"film": "Mo", "face": "Mo(321)", "precursor": "Mo(CH2CHCH2)Cp(CO)2", "co_reactants": ["O2"], "abbreviations": {"CpH": "cyclopentadiene, C5H6", "Cp": "cyclopentadienyl, C5H5"}, "about": "A calculated cycle of thermal atomic layer deposition (ALD), in growth on one face of the film itself, so it says nothing of nucleation on another material. Its values are calculated, and use a measurement only where they say so. The precursor and the process may never have been tried, and volatility wasn't calculated. * marks an adsorbed species, (g) a gas and (s) a solid. Formulas show which atoms are joined, and no multiple bonds.", "caveat": "In rev-vdW-DF2's tests of this slab with Cl, CO and an adatom, a finer k-mesh than the energies' moved an energy of adsorption by up to 0.02 eV (0.9%), a wider cell (where the site was the same) by 0.010 eV (0.5%), and more held layers by 0.007 eV (0.4%), where the percentages are of those energies' mean size.", "series": ["Thermal ALD on Mo(321) with O2, in which the metal's precursor changes", "Thermal ALD on Mo(321) from Mo(CH2CHCH2)Cp(CO)2, in which the co-reactant changes", "Thermal ALD from Mo(CH2CHCH2)Cp(CO)2 and O2, in which the film or its face changes"], "conditions": "Mo(CH2CHCH2)Cp(CO)2 at 10 Pa for 2 s, then O2 at 100 Pa for 10 s, each followed by 5 s in vacuum.", "method": {"slab": "The slab was cut from the crystal at rev-vdW-DF2's lattice (a = 3.149 Å), and is 8.2 Å thick, with its lowest 45% of atoms held. It has narrow (110) terraces, between close-packed steps.", "dft": "Plane-wave PAW DFT in our DFT code. Each adsorbed fragment and each step was calculated alone on a slab about 11 to 14 Å wide. Learned potentials proposed poses and paths, and rev-vdW-DF2 gave the structures and the adsorbates' harmonic vibrations. r²SCAN+rVV10, optB88-vdW and RPBE are single points on those. optB88-vdW is close kin to rev-vdW-DF2, so their agreement shows little. RPBE has no dispersion, and can leave a molecule unbound on those structures, which acts as a false barrier to its landing, so its kinetics means little for bulky precursors.", "network": "The steps were listed by rule: the loss of each ligand, the scissions of small fragments, chosen transfers of H and of ligands, and the ways to volatile products. A step outside that list may be faster. A metal complex or silane that any of our cycles doses is taken only in the pose in which it lands, even where a step makes it on the face. Some have a form that is lower by 0.2 to about 2 eV, so such a step can be far too slow. A larger ligand breaks down only by the one or two routes that a rough search with the learned potential PET-MAD found easiest, and takes H in one order. That choice matters: for one Ru precursor, adding other cycles' carbon fragments cut the growth 7 to 600 times, and the precursor's own deposition thousands of times.", "rates": "Harmonic transition-state theory, on the adsorbates' own modes less a saddle's lowest, with those under 50 cm⁻¹ raised to that, and ideal gases with their full entropy. There's no tunnelling, and equivalent paths count once. Diffusion and a molecule's landing in its adsorbed state are assumed to have no barrier. An atom joins or leaves a solid, with no barrier, as a bare adatom. On a flat face a lone one usually lies well above the solid, so the last ligand may leave more easily at a real step or island. A metal atom can also do so with one of the face's O, as at a kink, and in a further run with one halogen. Either can give etching, which may or may not be real. Where DFT's layers of a compound film's own elements, or of Al or Zn, gather into islands, atoms also pass straight between those and the solids, which can speed etching as well as growth, though a step's values are a lone adatom's. Other atoms first have to leave theirs.", "simulation": "Our own mean-field rate equations, with 15 sites a nm² and nothing fitted to measurements, ran from the clean face for up to 100 cycles. Residues can go on building up for thousands, so even a growth that isn't marked as still changing may later fall, or stop. By-products never return, one with a metal, Si or B but no C or H leaves no faster than its vapour pressure in that functional allows (where it isn't also a reactant, and the calculated solids and 100 Pa of O2 can make it up; RPBE's is often many powers of ten above the others', and can give false etching), and the face keeps its structure. In a cycle, residues stay on top and block the face, and a solid that their chemical potentials favour is only noted. The precursor was also run by itself, on the steps that all its cycles on this face share, and once more with its metal's carbides, nitrides, oxides and phosphides free to grow and one atomic layer of the film within reach. Any carbon of its own can also become graphite, with no barrier, in a third such run, and in no other. In those three its own O, and its N except on a nitride, are crowded as its other fragments are. No other solid has a surface of its own, so the model can miss the growth of an oxide that ends a real window. The cycles ended sooner only where they repeated exactly, or were very slow to integrate. Any others are marked as still changing if their deposit varied by over 5% plus 0.005 atoms a nm² in the last 30, unless they swing. A swing's mean can depend on the time steps. Bare foreign adatoms that are under 1e-20 a site name no solid, unless the face also holds islands of them, or bare carbon chains.", "crowding": "A fragment's binding weakens as in DFT's layers of it, or of one with the same two or more atoms other than H, and steeply beyond the densest, which a small cell can make too sharp for a large ligand. Any other, and NH3, is raised by the layer's spreading pressure times its van der Waals footprint, and if it's volatile by at most its binding. Any attraction in DFT's layers is left out, unless single atoms gather into islands. A gas with a calculated vapour pressure counts as volatile above 1e-4 Pa, a sharp switch that can itself start or stop the growth. Only this cycle's own layers lend their curves, so another cycle on this face may crowd the same fragment differently. A molecule that may lie on top of the layer takes almost no room, so one that evaporates slowly can pile up past a layer. A metal complex's saddle is raised as its reactants are, and any other by the mean of its two sides. There are no hydrogen bonds between unlike species, so NH3 and H2O are hindered too much. In 5678 of our rev-vdW-DF2 calculations of a fragment or a saddle in a layer of another, made after this rule was chosen, the mean rise was 0.52 eV, and 0.80 eV by this rule, whose mean error was 0.50 eV (77% of the rises' mean size). 40% of those layers were of O, CO, Cl or F, and 75% on pure metals. A full layer can jam, since a step's products need their whole size in it, which can give a false lack of growth. Growth can be very sensitive to those sizes: making one residue 7% smaller cut one cycle's a hundredfold, and giving fragments that differ only in H their own sizes, in place of one, moved some onsets by over 200 K, in several functionals alike. The model also assumes that H crowds only H, that bare metal atoms crowd only each other, that a co-reactant's own O, N, halogen, Si, B, Al or Zn species crowd only each other (but for O beside a halide or oxide precursor), and that all the rest crowd each other. In DFT's layers those groups do crowd each other. The assumption stands in for a real layer's defects and for reactions on top of it, so the groups' amounts can add up to more than a real face holds. One further run has a single group. Where a layer was calculated in two cells, and its lone fragment binds more strongly in the wider one than in the narrower, that gain is left out, as is any smaller repulsion."}, "checks_against_measurements": ["This model missed our pass mark against published processes (70% of each outcome right, and temperatures within 50 K, better than guessing their median and 75% in order). So did an earlier version, whose cases guided its changes. It ran at its own doses, on flat faces, and is fitted to no case, but wasn't built blind to any. Growth counted, self-limited or not, at any temperature that the paper tried, unless one foreign solid stayed favoured. The figures are rev-vdW-DF2's. Its new cases are too few for a pass. Of 6 processes that grew the metal, it grew it in 3, but all of those are just old cases with one more dose. In 6 that grew an oxide or a nitride, it grew no metal, but nothing else either. For 7 precursors, its temperatures of decomposition were a mean 219 K from the published ones (42% of the absolute temperature; +162 K with its sign), or 120 K (23%; +40 K) if their carbon can become graphite, against 85 K for guessing their median. Many of the published ones are only upper bounds, and one is disputed. On the old cases, which are no test of the changes, it grew the metal in 19 of the 24 that did (RPBE in 4, and rev-vdW-DF2 in 2 if every adsorbate crowds every other), and wrongly in 3 of the 11 that didn't. It was off by 78 K (16%; +58 K) in 18 lowest reported temperatures of growth, against 47 K for guessing, and by 267 K (50%; +255 K) in 8 of decomposition, or 126 K (24%; +37 K) with graphite, against 86 K. Temperatures outside 50 to 650 °C count as those ends, and without graphite 9 of the 15 precursors didn't decompose below 650 °C. Most of the processes that grew the metal burn the ligands of Ru, Rh or Ir, and none confirms the model's growth from a chloride, or of a silicide or an aluminide.", "The model also missed our pass mark on published processes for Co, Cu, Ni, Pt, W and four nitrides, with no silicide or aluminide among them. They were listed beforehand, but the model was then changed after runs on closely related cycles, and a few weren't calculated. In rev-vdW-DF2 it grew the metal in 13 of 15 that did (7 if every adsorbate crowds every other, and 4 in RPBE), though two of those were only a Cu precursor's own decomposition. The count stayed at 13 until more of nitrogen's steps were added, which made it 14, but that came after these results had been seen, so the gain is no test. It grew the metal in just 2 of 12 more that had been set aside as poorer tests. It grew a conducting nitride in 2 of 10 that did, and only from 450 °C. Of 28 that gave an oxide, another nitride or nothing, it wrongly grew the conductor in 11 (4 with that crowding), and nothing in 14. With O₂ or O₃ as the only co-reactant, all 12 processes of Co, Cu, Ni and W really gave oxides, but it gave the metal in 7. It was off by a mean 122 K (23% of the absolute temperature; +89 K with its sign) in 11 lowest reported temperatures of growth, most of all on the nitrides, against 79 K for guessing their median. In 11 temperatures of decomposition, many only bounds and none on Cu or Ni, it was off by 264 K (51%; +264 K), or 135 K (26%; +84 K) with graphite, against 66 K. Those figures count as 650 °C the 2 that didn't grow below that, and the 7 that didn't decompose (1 with graphite).", "Against the tabulated enthalpies of 26 whole reactions of 12 precursors (halides, carbonyls and RuO₄), for each molecule of precursor, the mean absolute error was 1.57 eV (47% of the mean size) in rev-vdW-DF2, 1.59 (47%) in r²SCAN+rVV10, 1.94 (57%) in optB88-vdW and 1.76 (52%) in RPBE. Every one was too far uphill in every method, so the methods' spread doesn't show this error. VASP repeated three of them in all but RPBE, and was a further 0.05 to 0.36 eV uphill (2% to 13% of the error). In rev-vdW-DF2, 93 differences between them of over 0.3 eV (5.1 on average) were 15% off, and 95% had the right sign. So rev-vdW-DF2 missed our pass mark (0.5 eV and 15%). For 3 that burn two precursors' ligands, the mean absolute error was 5.53 eV (8.9% of the mean size) in rev-vdW-DF2, 4.46 (7.1%) in r²SCAN+rVV10, 5.67 (9.1%) in optB88-vdW and 4.88 (7.8%) in RPBE. So rev-vdW-DF2 missed our pass mark (the same).", "Against 15 barriers of small molecules on Ru, Rh, Ir and NiAl, derived from measurements (three are those of functionals that match molecular beams, one of them RPBE), the mean absolute error was 0.41 eV (46% of the mean size) in rev-vdW-DF2, 0.50 (55%) in r²SCAN+rVV10, 0.35 (39%) in optB88-vdW and 0.16 (18%) in RPBE. On average rev-vdW-DF2 put the 7 from the gas 0.56 eV (77%) too low, the 5 splittings on the surface 0.29 eV (31%) too low and the 3 recombinations 0.28 eV (22%) too high. In rev-vdW-DF2, 29 differences between them of over 0.2 eV (0.87 on average) were 58% off, and 86% had the right sign. So rev-vdW-DF2 missed our pass mark (0.2 eV and 25%, with differences under 50% off and 85% right in sign). RPBE met it. Trends between faces are barely tested. No measured case had a halogen, a precursor or a large ligand, or was on Mo or a silicide.", "Against 9 binding energies of H, O and small molecules on Ru, Rh and Ir, derived from measurements, the mean absolute error was 0.33 eV (29% of the mean size) in rev-vdW-DF2, 0.49 (43%) in r²SCAN+rVV10, 0.33 (29%) in optB88-vdW and 0.29 (25%) in RPBE. In rev-vdW-DF2, all of them were too strong. RPBE's error is mostly that of NH₃ and two alkanes, which it binds too weakly or not at all. In rev-vdW-DF2, 7 differences between them of over 0.2 eV (0.61 on average) were 25% off, and 100% had the right sign. So rev-vdW-DF2 missed our pass mark (0.2 eV and 25%, with differences under 50% off and 85% right in sign). Trends between faces are barely tested. No measured case had a halogen, a precursor or a large ligand, or was on Mo or a compound."], "this_network": {"fragments": 89, "steps": {"with a saddle": 165, "with no saddle on their lowest proposed path": 2, "with an estimated top": 5}, "layers": 14}, "how_steps_are_given": "Each functional's list is the reaction energy and the barrier (electronic, in eV), and log10 of the rate constant per second at 200, 300 and 400 °C. All are for the bare face, and count from reactants that lie apart, so crowding changes them. A rate is the constant times each reactant's coverage, and a landing's is for one site at its dose's pressure. The bonds and the prefactor are rev-vdW-DF2's, and the prefactor goes with the electronic barrier at 300 °C. The lists of fastest steps rank only scissions, chosen transfers and desorption, and not additions or most other reverse steps, which may be faster.", "cycle": {"simulation": "rev-vdW-DF2's at 350 °C", "outcome": "self-limited growth", "its last cycle's balance for each Mo atom, to two figures, without traces but with side reactions, which an endless supply of gas can make huge": "Mo(CH2CHCH2)Cp(CO)2(g) + 6.1 O2(g) → Mo(s) + 0.39 CH2CCH2(g) + 5.4 CO2(g) + 3.4 CO(g) + 4.2 H2(g)", "route": "One closed route along that cycle's net flows, for one unit of Mo. Others run beside it, so its net reaction needn't be the balance.", "net": {"reaction": "Mo(CH2CHCH2)Cp(CO)2(g) + 7 O2(g) → Mo(s) + 6 CO2(g) + 4 CO(g) + 5 H2(g)", "electronic energy, and free energy at 200, 300 and 400 °C with each gas at 1 bar, in eV": {"rev-vdW-DF2": [-23.54, -28.75, -29.65, -30.56], "r²SCAN+rVV10": [-22.65, -27.86, -28.76, -29.67], "optB88-vdW": [-23.85, -29.06, -29.96, -30.86], "RPBE": [-23.78, -28.99, -29.89, -30.79]}, "agreement": "The functionals agree on the sign at 300 °C, where they differ by up to 1.20 eV, or 4% of its mean size.", "by_other_methods": {"about": "Enthalpy at 298 K, partly from measurement. The gases and the solid's free atoms are in each method, in Gaussians, with rev-vdW-DF2's vibrations. The atoms condense by their elements' measured enthalpies of sublimation (CRC Handbook, 2000), and a compound forms from its elements in rev-vdW-DF2. It has no spin–orbit coupling, whose lowering of a heavy atom would put deposition further downhill. No rate or simulation uses it. Against the tabulated enthalpies of 12 reductions of gaseous halides and oxides by H₂, the mean absolute error was 0.46 eV (20% of the mean size) in ωB97M-V, 0.55 (23%) in ωB97M(2) and 0.35 (15%) in CCSD(T). So ωB97M-V missed our pass mark (0.5 eV and 15%). On the 26 reactions by which the slabs' methods were checked, the mean absolute error was 0.72 eV (21% of the mean size) in ωB97M-V, 0.85 (25%) in ωB97M(2) and 0.32 (9.4%) in CCSD(T). On the 3 that burn ligands, the mean absolute error was 1.68 eV (2.7% of the mean size) in ωB97M-V, 1.68 (2.7%) in ωB97M(2) and 0.32 (2.1%) in CCSD(T) (on the 1 that gave a value). No scored case had Rh or Ir.", "enthalpy_at_25_°C_eV": {"CCSD(T)": -27.49, "ωB97M-V": -27.21, "ωB97M(2)": -26.73}}}, "doses": [{"dose": "Mo(CH2CHCH2)Cp(CO)2", "sum": "Mo(CH2CHCH2)Cp(CO)2(g) + 2 O* → Mo(s) + 4 CO(g) + 5 H2(g) + 3 C2*", "steps": [{"step": "Mo(CH2CHCH2)Cp(CO)2(g) → Mo(CH2CHCH2)Cp(CO)2*", "rev-vdW-DF2": [-5.69, 0.0, 3.7, 3.7, 3.6], "r²SCAN+rVV10": [-6.36, 0.0, 3.7, 3.7, 3.6], "optB88-vdW": [-5.18, 0.0, 3.7, 3.7, 3.6], "RPBE": [-2.35, 0.0, 3.7, 3.7, 3.6]}, {"step": "Mo(CH2CHCH2)Cp(CO)2* → MoCp(CO)2* + CH2CHCH2*", "note": "Its top is the highest of several saddles.", "rev-vdW-DF2": [-1.09, 0.64, 6.8, 7.9, 8.7], "r²SCAN+rVV10": [-1.23, 0.64, 6.7, 7.8, 8.6], "optB88-vdW": [-1.26, 0.6, 7.2, 8.2, 8.9], "RPBE": [-1.69, 0.71, 6.0, 7.3, 8.1], "bonds_at_the_saddle": "Mo–C 2.42 Å", "log10_prefactor": 13.5}, {"step": "MoCp(CO)2* → MoCp(CO)* + CO*", "rev-vdW-DF2": [-0.33, 0.22, 10.2, 10.7, 11.0], "r²SCAN+rVV10": [-0.35, 0.21, 10.3, 10.7, 11.0], "optB88-vdW": [-0.35, 0.2, 10.4, 10.8, 11.1], "RPBE": [-0.47, 0.18, 10.6, 11.0, 11.2], "bonds_at_the_saddle": "Mo–C 2.88 Å", "log10_prefactor": 12.6}, {"step": "MoCp(CO)* → Mo(Cp)* + CO*", "rev-vdW-DF2": [0.47, 0.77, 6.1, 7.2, 8.0], "r²SCAN+rVV10": [0.53, 0.83, 5.4, 6.6, 7.5], "optB88-vdW": [0.65, 0.95, 4.2, 5.6, 6.7], "RPBE": [0.91, 1.31, 0.3, 2.4, 3.9], "bonds_at_the_saddle": "Mo–C 2.83 Å", "log10_prefactor": 13.9}, {"step": "Mo(Cp)* → Mo(cyclo[CCHCHCHCH])* + H*", "rev-vdW-DF2": [-0.52, 0.48, 9.5, 10.2, 10.7], "r²SCAN+rVV10": [-0.58, 0.54, 8.8, 9.7, 10.2], "optB88-vdW": [-0.55, 0.51, 9.2, 9.9, 10.5], "RPBE": [-0.54, 0.54, 8.9, 9.7, 10.3], "bonds_at_the_saddle": "C–H 1.61 Å", "log10_prefactor": 14.4}, {"step": "Mo(cyclo[CCHCHCHCH])* → Mo* + cyclo[CCHCHCHCH]*", "rev-vdW-DF2": [0.09, 0.52, 6.5, 7.6, 8.4], "r²SCAN+rVV10": [0.08, 0.54, 6.3, 7.5, 8.3], "optB88-vdW": [-0.08, 0.36, 8.2, 9.0, 9.6], "RPBE": [-0.39, 0.11, 10.9, 11.3, 11.5], "bonds_at_the_saddle": "Mo–C 2.69 Å", "log10_prefactor": 12.2}, {"step": "cyclo[CCHCHCHCH]* → CHCHCHCHC*", "rev-vdW-DF2": [-0.5, 1.06, 3.4, 5.1, 6.3], "r²SCAN+rVV10": [-0.57, 1.11, 2.9, 4.7, 6.0], "optB88-vdW": [-0.32, 1.24, 1.4, 3.5, 4.9], "RPBE": [0.07, 1.59, -2.3, 0.4, 2.3], "bonds_at_the_saddle": "C–C 1.92 Å", "log10_prefactor": 14.4}, {"step": "CHCHCHCHC* → CHCHC* + C2H2*", "rev-vdW-DF2": [-0.55, 0.79, 5.2, 6.6, 7.6], "r²SCAN+rVV10": [-0.65, 0.81, 5.0, 6.4, 7.4], "optB88-vdW": [-0.61, 0.78, 5.3, 6.7, 7.6], "RPBE": [-0.88, 0.73, 5.9, 7.2, 8.1], "bonds_at_the_saddle": "C–C 1.94 Å", "log10_prefactor": 13.6}, {"step": "CH2CHCH2* → CH2CCH2* + H*", "rev-vdW-DF2": [-0.14, 0.88, 5.3, 6.6, 7.5], "r²SCAN+rVV10": [-0.19, 0.92, 4.9, 6.2, 7.2], "optB88-vdW": [0.03, 1.03, 3.7, 5.3, 6.4], "RPBE": [0.24, 1.26, 1.2, 3.2, 4.7], "bonds_at_the_saddle": "C–H 1.67 Å", "log10_prefactor": 14.3}, {"step": "CH2CCH2* → CH2CCH* + H*", "rev-vdW-DF2": [-0.77, 0.35, 10.4, 10.9, 11.2], "r²SCAN+rVV10": [-0.83, 0.33, 10.5, 11.0, 11.3], "optB88-vdW": [-0.81, 0.4, 9.8, 10.4, 10.8], "RPBE": [-0.81, 0.41, 9.7, 10.3, 10.8], "bonds_at_the_saddle": "C–H 1.43 Å", "log10_prefactor": 13.9}, {"step": "CH2CCH* → CHCCH* + H*", "rev-vdW-DF2": [-0.4, 0.58, 8.3, 9.2, 9.8], "r²SCAN+rVV10": [-0.52, 0.57, 8.4, 9.2, 9.8], "optB88-vdW": [-0.39, 0.63, 7.7, 8.7, 9.4], "RPBE": [-0.42, 0.58, 8.3, 9.1, 9.8], "bonds_at_the_saddle": "C–H 1.53 Å", "log10_prefactor": 14.2}, {"step": "CHCCH* → CHC* + CH*", "rev-vdW-DF2": [-0.5, 0.7, 6.3, 7.6, 8.5], "r²SCAN+rVV10": [-0.55, 0.73, 6.1, 7.4, 8.3], "optB88-vdW": [-0.45, 0.75, 5.8, 7.1, 8.1], "RPBE": [-0.39, 0.81, 5.2, 6.6, 7.7], "bonds_at_the_saddle": "C–C 2.02 Å", "log10_prefactor": 13.7}, {"step": "CHCHC* → CHC* + CH*", "rev-vdW-DF2": [-0.34, 0.89, 4.5, 6.1, 7.2], "r²SCAN+rVV10": [-0.42, 0.95, 3.9, 5.5, 6.7], "optB88-vdW": [-0.24, 1.05, 2.9, 4.7, 6.0], "RPBE": [-0.14, 1.14, 2.0, 3.9, 5.4], "bonds_at_the_saddle": "C–C 1.87 Å", "log10_prefactor": 13.9}, {"step": "C2H2* → CHC* + H*", "rev-vdW-DF2": [-0.31, 0.71, 7.3, 8.4, 9.2], "r²SCAN+rVV10": [-0.37, 0.75, 6.9, 8.1, 8.9], "optB88-vdW": [-0.28, 0.79, 6.4, 7.7, 8.6], "RPBE": [-0.19, 0.89, 5.4, 6.8, 7.9], "bonds_at_the_saddle": "C–H 1.55 Å", "log10_prefactor": 14.6}, {"step": "CHC* → C2* + H*", "times": "3", "rev-vdW-DF2": [-0.21, 0.73, 6.6, 7.7, 8.6], "r²SCAN+rVV10": [-0.31, 0.73, 6.5, 7.7, 8.5], "optB88-vdW": [-0.24, 0.76, 6.2, 7.4, 8.3], "RPBE": [-0.24, 0.77, 6.1, 7.3, 8.2], "bonds_at_the_saddle": "C–H 1.43 Å", "log10_prefactor": 14.1}, {"step": "CH* → C* + H*", "times": "2", "rev-vdW-DF2": [-0.18, 0.76, 6.0, 7.2, 8.1], "r²SCAN+rVV10": [-0.26, 0.78, 5.8, 7.1, 8.0], "optB88-vdW": [-0.19, 0.8, 5.6, 6.9, 7.9], "RPBE": [-0.2, 0.76, 6.0, 7.2, 8.1], "bonds_at_the_saddle": "C–H 1.55 Å", "log10_prefactor": 13.9}, {"step": "C* + O* → CO*", "times": "2", "rev-vdW-DF2": [1.35, 1.9, -6.9, -3.4, -0.9], "r²SCAN+rVV10": [1.5, 2.06, -8.6, -4.8, -2.1], "optB88-vdW": [1.36, 1.9, -6.9, -3.4, -0.9], "RPBE": [1.21, 1.83, -6.2, -2.8, -0.4], "bonds_at_the_saddle": "C–O 1.81 Å", "log10_prefactor": 13.3}, {"step": "CO* → CO(g)", "times": "4", "rev-vdW-DF2": [2.23, 2.23, -7.3, -3.2, -0.4], "r²SCAN+rVV10": [2.42, 2.42, -9.3, -4.9, -1.8], "optB88-vdW": [2.12, 2.12, -6.1, -2.3, 0.4], "RPBE": [1.59, 1.59, -0.5, 2.4, 4.4], "log10_prefactor": 16.4}, {"step": "2 H* → H2*", "times": "5", "rev-vdW-DF2": [1.09, 1.13, 1.6, 3.8, 5.3], "r²SCAN+rVV10": [1.22, 1.23, 0.1, 2.6, 4.3], "optB88-vdW": [1.1, 1.15, 1.4, 3.6, 5.1], "RPBE": [1.1, 1.13, 1.5, 3.7, 5.2], "bonds_at_the_saddle": "H–H 1.11 Å", "log10_prefactor": 13.7}, {"step": "H2* → H2(g)", "times": "5", "rev-vdW-DF2": [0.44, 0.44, 10.3, 11.0, 11.5], "r²SCAN+rVV10": [0.57, 0.57, 8.9, 9.9, 10.5], "optB88-vdW": [0.41, 0.41, 10.6, 11.3, 11.8], "RPBE": [0.27, 0.27, 12.1, 12.5, 12.8], "log10_prefactor": 14.9}, {"step": "Mo* → Mo(s)", "reaction_energy_eV": {"rev-vdW-DF2": -0.52, "r²SCAN+rVV10": -0.58, "optB88-vdW": -0.5, "RPBE": -0.5}}]}, {"dose": "O2", "sum": "7 O2(g) + 3 C2* → 6 CO2(g) + 2 O*", "steps": [{"step": "O2(g) → O2*", "times": "7", "rev-vdW-DF2": [-3.82, 0.0, 5.2, 5.1, 5.1], "r²SCAN+rVV10": [-3.92, 0.0, 5.2, 5.1, 5.1], "optB88-vdW": [-3.86, 0.0, 5.2, 5.1, 5.1], "RPBE": [-3.13, 0.0, 5.2, 5.1, 5.1]}, {"step": "O2* → 2 O*, with no saddle by assumption", "times": "7", "note": "Many starts of O2* fell apart as they relaxed on the learned potential PET-MAD, so the simulation lets it split and rejoin with no saddle, beside any path that has one. DFT didn't test that.", "reaction_energy_eV": {"rev-vdW-DF2": -4.68, "r²SCAN+rVV10": -4.94, "optB88-vdW": -4.68, "RPBE": -4.44}}, {"step": "C2* + O* → CCO*", "times": "3", "rev-vdW-DF2": [1.62, 1.89, -7.2, -3.7, -1.3], "r²SCAN+rVV10": [1.78, 2.08, -9.2, -5.4, -2.7], "optB88-vdW": [1.64, 1.9, -7.4, -3.8, -1.4], "RPBE": [1.56, 1.85, -6.9, -3.4, -1.0], "bonds_at_the_saddle": "C–O 1.71 Å", "log10_prefactor": 12.9}, {"step": "CCO* → CO* + C*", "times": "3", "rev-vdW-DF2": [0.04, 0.85, 4.3, 5.8, 6.9], "r²SCAN+rVV10": [0.06, 0.98, 2.9, 4.7, 6.0], "optB88-vdW": [0.04, 0.85, 4.3, 5.8, 6.9], "RPBE": [0.0, 0.85, 4.3, 5.9, 6.9], "bonds_at_the_saddle": "C–C 1.98 Å", "log10_prefactor": 13.3}, {"step": "C* + O* → CO*", "times": "3", "values": "as above"}, {"step": "CO* + O* → CO2*", "times": "6", "rev-vdW-DF2": [1.21, 1.62, -5.1, -2.0, 0.1], "r²SCAN+rVV10": [1.28, 1.73, -6.2, -3.0, -0.7], "optB88-vdW": [1.2, 1.6, -4.9, -1.9, 0.2], "RPBE": [1.24, 1.69, -5.8, -2.6, -0.4], "bonds_at_the_saddle": "C–O 1.65 Å", "log10_prefactor": 12.2}, {"step": "CO2* → CO2(g)", "times": "6", "rev-vdW-DF2": [2.07, 2.07, -5.6, -1.8, 0.9], "r²SCAN+rVV10": [2.34, 2.34, -8.4, -4.1, -1.1], "optB88-vdW": [2.05, 2.05, -5.3, -1.5, 1.1], "RPBE": [1.08, 1.08, 5.0, 7.0, 8.3], "log10_prefactor": 16.5}]}]}, "competing_reactions": {"fastest_steps_of_each_reactant_and_ligand": {"Mo(CH2CHCH2)Cp(CO)2*": [{"step": "Mo(CH2CHCH2)Cp(CO)2* → Mo(CH2CHCH2)Cp(CO)* + CO*", "rev-vdW-DF2": [-0.7, 0.5, 8.3, 9.2, 9.9], "r²SCAN+rVV10": [-0.9, 0.5, 8.2, 9.1, 9.8], "optB88-vdW": [-0.75, 0.46, 8.7, 9.5, 10.1], "RPBE": [-1.03, 0.37, 9.6, 10.3, 10.8], "bonds_at_the_saddle": "Mo–C 3.07 Å", "log10_prefactor": 13.6}, {"step": "Mo(CH2CHCH2)Cp(CO)2* → Mo(CH2CHCH2)(CO)2* + (Cp)*", "rev-vdW-DF2": [-1.44, 0.53, 8.3, 9.2, 9.8], "r²SCAN+rVV10": [-1.68, 0.59, 7.6, 8.6, 9.3], "optB88-vdW": [-1.57, 0.51, 8.4, 9.3, 9.9], "RPBE": [-2.06, 0.44, 9.2, 9.9, 10.5], "bonds_at_the_saddle": "Mo–C 3.49 Å", "log10_prefactor": 13.8}, {"step": "Mo(CH2CHCH2)Cp(CO)2* → MoCp(CO)2* + CH2CHCH2*", "values": "as above"}, {"step": "Mo(CH2CHCH2)Cp(CO)2* → Mo(CH2CHCH2)Cp(CO)2(g)", "rev-vdW-DF2": [5.69, 5.69, -42.1, -31.1, -23.4], "r²SCAN+rVV10": [6.36, 6.36, -49.2, -37.0, -28.5], "optB88-vdW": [5.18, 5.18, -36.7, -26.6, -19.6], "RPBE": [2.35, 2.35, -6.6, -1.8, 1.5], "log10_prefactor": 18.9}], "O2*": [{"step": "O2* → 2 O*", "note": "Its lowest proposed path had no saddle. Any further barrier is the height of a pose on that path over the lowest one.", "rev-vdW-DF2": [-4.68, 0.0, 13.0, 13.1, 13.1], "r²SCAN+rVV10": [-4.94, 0.0, 13.0, 13.1, 13.1], "optB88-vdW": [-4.68, 0.0, 13.0, 13.1, 13.1], "RPBE": [-4.44, 0.0, 13.0, 13.1, 13.1], "log10_prefactor": 13.1}, {"step": "O2* → O2(g)", "rev-vdW-DF2": [3.82, 3.82, -23.7, -16.7, -11.8], "r²SCAN+rVV10": [3.92, 3.92, -24.7, -17.6, -12.6], "optB88-vdW": [3.86, 3.86, -24.1, -17.1, -12.1], "RPBE": [3.13, 3.13, -16.4, -10.7, -6.7], "log10_prefactor": 16.9}], "CH2CHCH2*": [{"step": "CH2CHCH2* → CH2CCH2* + H*", "values": "as above"}, {"step": "CH2CHCH2* + O* → CH2CCH2* + OH*", "rev-vdW-DF2": [0.64, 1.6, -2.7, 0.0, 1.8], "r²SCAN+rVV10": [0.66, 1.71, -3.9, -1.0, 1.0], "optB88-vdW": [0.81, 1.74, -4.2, -1.3, 0.8], "RPBE": [0.91, 1.84, -5.3, -2.1, 0.1], "bonds_at_the_saddle": "C–H 1.55 Å, H–O 1.24 Å", "log10_prefactor": 14.0}], "(Cp)*": [{"step": "(Cp)* → cyclo[CCHCHCHCH]* + H*", "rev-vdW-DF2": [-0.28, 0.66, 6.9, 8.0, 8.7], "r²SCAN+rVV10": [-0.35, 0.7, 6.6, 7.7, 8.4], "optB88-vdW": [-0.29, 0.69, 6.7, 7.7, 8.5], "RPBE": [-0.28, 0.68, 6.7, 7.8, 8.6], "bonds_at_the_saddle": "C–H 1.63 Å", "log10_prefactor": 13.8}, {"step": "(Cp)* + O* → cyclo[CCHCHCHCH]* + OH*", "rev-vdW-DF2": [0.5, 1.18, 1.3, 3.3, 4.7], "r²SCAN+rVV10": [0.5, 1.25, 0.5, 2.7, 4.2], "optB88-vdW": [0.49, 1.21, 0.9, 3.0, 4.5], "RPBE": [0.38, 1.09, 2.3, 4.1, 5.4], "bonds_at_the_saddle": "C–H 1.55 Å, H–O 1.20 Å", "log10_prefactor": 13.7}], "CO*": [{"step": "CO* → C* + O*", "rev-vdW-DF2": [-1.35, 0.55, 7.0, 7.9, 8.6], "r²SCAN+rVV10": [-1.5, 0.56, 6.8, 7.8, 8.5], "optB88-vdW": [-1.36, 0.54, 7.1, 8.0, 8.7], "RPBE": [-1.21, 0.62, 6.2, 7.3, 8.1], "bonds_at_the_saddle": "C–O 1.81 Å", "log10_prefactor": 12.8}, {"step": "CO* → CO(g)", "values": "as above"}]}, "the_precursor_alone": {"about": "One dose and purge of the precursor on the clean face at 400 °C, in rev-vdW-DF2's simulation.", "gases_given_off_less_taken_up_per_nm2": {"H2(g)": 5.9, "CO(g)": 2.3, "Mo(CH2CHCH2)Cp(CO)2(g)": -1.4, "CH2CCH2(g)": 0.49}, "left_on_each_nm2": {"C*": 4.4, "C2*": 2.9, "O*": 0.51}, "one_of_its_routes": "Mo(CH2CHCH2)Cp(CO)2(g) → Mo(s) + CH2CCH2(g) + 2 CO(g) + 3 H2(g) + 2 C2* + C*", "steps": [{"step": "Mo(CH2CHCH2)Cp(CO)2(g) → Mo(CH2CHCH2)Cp(CO)2*", "values": "as above"}, {"step": "Mo(CH2CHCH2)Cp(CO)2* → Mo(CH2CHCH2)(CO)2* + (Cp)*", "values": "as above"}, {"step": "Mo(CH2CHCH2)(CO)2* → Mo(CH2CHCH2)(CO)* + CO*", "rev-vdW-DF2": [-0.01, 0.52, 7.4, 8.3, 8.9], "r²SCAN+rVV10": [0.0, 0.53, 7.2, 8.2, 8.8], "optB88-vdW": [-0.02, 0.57, 6.8, 7.8, 8.5], "RPBE": [-0.06, 0.6, 6.5, 7.5, 8.3], "bonds_at_the_saddle": "Mo–C 3.05 Å", "log10_prefactor": 12.8}, {"step": "Mo(CH2CHCH2)(CO)* → Mo(CO)* + CH2CHCH2*", "rev-vdW-DF2": [0.13, 0.57, 6.6, 7.6, 8.4], "r²SCAN+rVV10": [0.14, 0.59, 6.4, 7.5, 8.2], "optB88-vdW": [0.14, 0.64, 5.8, 7.0, 7.8], "RPBE": [0.15, 0.75, 4.7, 6.1, 7.0], "bonds_at_the_saddle": "Mo–C 3.17 Å", "log10_prefactor": 12.6}, {"step": "(Cp)* → cyclo[CCHCHCHCH]* + H*", "values": "as above"}, {"step": "cyclo[CCHCHCHCH]* → CHCHCHCHC*", "values": "as above"}, {"step": "CHCHCHCHC* → CHCHC* + C2H2*", "values": "as above"}, {"step": "CH2CHCH2* → CH2CCH2* + H*", "values": "as above"}, {"step": "CH2CCH2* → CH2CCH2(g)", "rev-vdW-DF2": [3.04, 3.04, -15.0, -9.3, -5.3], "r²SCAN+rVV10": [3.38, 3.38, -18.5, -12.2, -7.8], "optB88-vdW": [2.8, 2.8, -12.4, -7.1, -3.5], "RPBE": [1.86, 1.86, -2.4, 1.1, 3.6], "log10_prefactor": 17.5}, {"step": "CHCHC* → CHC* + CH*", "values": "as above"}, {"step": "Mo(CO)* → Mo* + CO*", "rev-vdW-DF2": [0.22, 0.49, 8.0, 9.0, 9.7], "r²SCAN+rVV10": [0.35, 0.66, 6.2, 7.5, 8.4], "optB88-vdW": [0.16, 0.35, 9.5, 10.2, 10.7], "RPBE": [0.07, 0.07, 12.4, 12.6, 12.8], "bonds_at_the_saddle": "Mo–C 2.79 Å", "log10_prefactor": 13.3}, {"step": "C2H2* → CHC* + H*", "values": "as above"}, {"step": "CHC* → C2* + H*", "times": "2", "values": "as above"}, {"step": "CO* → CO(g)", "times": "2", "values": "as above"}, {"step": "CH* → C* + H*", "values": "as above"}, {"step": "2 H* → H2*", "times": "3", "values": "as above"}, {"step": "H2* → H2(g)", "times": "3", "values": "as above"}, {"step": "Mo* → Mo(s)", "values": "as above"}]}, "by_thermodynamics": {"about": "Each reactant's most favourable overall reaction by itself or with the film, whatever its rate, among the calculated solids and this network's gases, by rev-vdW-DF2's free energy at 300 °C.", "Mo(CH2CHCH2)Cp(CO)2": {"reaction": "20 Mo(s) + Mo(CH2CHCH2)Cp(CO)2(g) → 10 Mo2C(s) + MoO2(s) + 5 H2(g)", "electronic energy, and free energy at 200, 300 and 400 °C with each gas at 1 bar, in eV": {"rev-vdW-DF2": [-9.21, -12.23, -12.58, -12.96], "r²SCAN+rVV10": [-8.45, -11.48, -11.83, -12.21], "optB88-vdW": [-8.87, -11.89, -12.24, -12.62], "RPBE": [-5.31, -8.34, -8.69, -9.06]}, "agreement": "The functionals agree on the sign at 300 °C, where they differ by up to 3.89 eV, or 34% of its mean size."}, "O2": {"reaction": "Mo(s) + O2(g) → MoO2(s)", "electronic energy, and free energy at 200, 300 and 400 °C with each gas at 1 bar, in eV": {"rev-vdW-DF2": [-6.27, -5.32, -5.13, -4.94], "r²SCAN+rVV10": [-6.48, -5.53, -5.34, -5.15], "optB88-vdW": [-6.56, -5.61, -5.42, -5.23], "RPBE": [-5.19, -4.23, -4.04, -3.86]}, "agreement": "The functionals agree on the sign at 300 °C, where they differ by up to 1.38 eV, or 28% of its mean size."}}, "decomposition_in_the_gas": {"method": "Single points in Gaussian bases in our DFT code, on PBE0-D3(BJ) structures, for the single steps that a search with the learned potential OrbMol-v2 found likeliest. Saddles have transition-state theory's rates, and bonds that break without one a ceiling, from rejoining at every collision. The rates are for 10 Pa of the vapour in 100 Pa of N2, and are forward ones alone, so less is lost where the products rejoin. Surfaces, chains and routes of several steps aren't counted, and can be far faster. Against 5 measured rates of silanes' and aluminium alkyls' eliminations at high pressure, the rates were off by a mean factor of 18.1 in ωB97M-V, 19.8 in PBE0-D3(BJ) and 86.0 in r²SCAN-D4. As free-energy barriers, in ωB97M-V, 8 differences between them of over 0.2 eV (0.68 on average) were 29% off, and 100% had the right sign. So ωB97M-V missed our pass mark (tenfold, with differences under 50% off and 85% right in sign). No transition metal's rate was checked, nor the slowing at low pressure. These rates aren't in the simulation.", "Mo(CH2CHCH2)Cp(CO)2": {"fastest_at_400_°C": "Mo(CH2CHCH2)Cp(CO)2 → Mo(CH2CHCH2)Cp(CO) + CO", "log10 of a ceiling on the calculated channels' forward rate per second at 200, 300 and 400 °C": {"ωB97M-V": [-2.1, 1.5, 4.0], "PBE0-D3(BJ)": [-6.0, -1.7, 1.3], "r²SCAN-D4": [-6.8, -2.4, 0.7], "ωB97M(2)": [-4.1, -0.2, 2.6], "CCSD(T)": [-3.4, 0.4, 3.1]}}, "O2": {"fastest_at_400_°C": "O2 → 2 O", "log10 of a ceiling on the calculated channels' forward rate per second at 200, 300 and 400 °C": {"ωB97M-V": [-48.3, -38.7, -32.0], "PBE0-D3(BJ)": [-49.1, -39.4, -32.5], "r²SCAN-D4": [-51.4, -41.2, -34.1], "ωB97M(2)": [-47.9, -38.4, -31.7], "CCSD(T)": [-45.8, -36.6, -30.2]}}}}, "simulated_growth": {"about": "Simulated every 25 °C. Growth is the metal's atoms a nm² in the last cycle, and counts from 0.15. It's unlimited, as in chemical vapour deposition, if it's over 30 or if a dose of the precursor by itself still deposits over a quarter as much after 200 to 1,900 s of it, on the shared steps, which lack any traps or routes that this cycle's add. That deposit may then still be changing, by tenfold or more. What one reactant deposits otherwise is named at about that share, and etching is a net loss of the metal. Such rates assume an endless supply of gas. Self-limited growth needn't be saturated, since the cycle may clear the residues that stop a reactant by itself. A window is where growth is self-limited, the metal's share of the deposit is within 9 at.% of the film's, the precursor doesn't go on depositing with its residues, and no foreign solid is named. One is named only if it's favoured at the end of every dose (in unlimited growth, of the precursor's), among the elements and the incomplete set of compounds, nearly all binary, that were calculated. The face also has to hold over one atom a nm² of each of its foreign elements, even if only in whole ligands, so a solid may be favoured within a window too. Of several, the one that gains most for each of its atoms is named, though another may be more stable. Where the cycles swing, and no solid passes that test in all of them, one that passes it in over half of them is named. All four functionals put every checked deposition from a halide, a carbonyl or RuO4 too far uphill, by about half of its enthalpy's mean size, so a lack of growth, or etching, may be false even where they agree.", "doubt": "With O2 or O3 alone, all 12 checked published processes of Co, Cu, Ni and W gave oxides, which can't grow in these cycles, so the growth of metallic Mo is probably false. In the model all sites are alike, and each fragment and top has the best place that was found, so on this face every site can act as the step's edge, and the terraces have no paths of their own. As the precursor lands, a ligand already lets go of much of its hold on the metal, so its binding includes that, and its first barriers aren't those of the whole molecule. Whether a search finds such a form is partly chance, and can make similar precursors' binding differ by over 2 eV. The precursor's carbon has no sink in the model's main runs, so any that stays shuts the face, and limits the growth by assumption. A lack of deposition by the precursor alone, or a window's upper end, is therefore no sign that it's stable. In the other limit, if its carbon can also become graphite with no barrier, which may be too easy, the precursor alone first goes on depositing at 150 °C in rev-vdW-DF2. Only bare C atoms and chains become graphite, so any other fragments can jam the face, and delay that by over 100 K. MoO3 leaves as fast as its vapour pressure in the model allows at 300 to 375 °C in RPBE. That rate is an upper bound, and the pressure can be several powers of ten off, so any etching, onset or end of growth there is unsure. At 150 °C in r²SCAN+rVV10 the cycles don't settle, but swing, and their mean is given. Such swings need the model's uniform layer, and may not be real. Up to 400 °C the film is etched as MoO3 in only some functionals (350 to 400 °C in RPBE), so that may be their error. At 350 °C that gas's vapour pressure is about 1e-16 Pa in rev-vdW-DF2, 1e-20 Pa in r²SCAN+rVV10, 1e-17 Pa in optB88-vdW and 1e-5 Pa in RPBE. Near or below the simulated amounts of C* and O*, DFT's layers rebuild the face or react, so their saturation is unsure, and a real face may go on reacting. Whether rev-vdW-DF2 has a window rests on which adsorbates are assumed to crowd each other.", "rev-vdW-DF2": {"outcomes": {"50 to 100 °C": "no growth of Mo, with solid MoO2 favoured", "125 to 275 °C": "self-limited growth, with solid MoO2 favoured", "300 to 650 °C": "self-limited growth"}, "°C": [100, 150, 200, 300, 350, 400], "Mo in a cycle": [0, 3.2, 2.5, 2.6, 2.5, 2.5, 2.5], "Mo from the precursor alone, with no sink for its carbon": [0, 0, 0, 0, 0, 0, 0], "Mo from the precursor alone, if its residues can form solids, and its carbon graphite, with no barrier": [0, 0.82, 0.11, 0.025, 0.89], "C left in broken ligands by its first dose": [6.2, 15, 14, 13, 11, 10, 10], "at_100_°C_where_the_cycles_give_no_growth": {"left_on_each_nm2": {"O*": 22, "H*": 7.2, "MoO(Cp)*": 2.1, "MoO(CH2CHCH2)*": 0.068}}}, "r²SCAN+rVV10": {"outcomes": {"50 to 125 °C": "no growth of Mo, with solid MoO2 favoured", "150 to 325 °C": "self-limited growth, with solid MoO2 favoured", "350 to 650 °C": "self-limited growth"}, "°C": [100, 150, 200, 300, 350, 400], "Mo in a cycle": [0, 0.91, 3.1, 2.6, 2.5, 3.0, 3.0], "Mo from the precursor alone, with no sink for its carbon": [0.017, 0, 0, 0, 0, 0, 0], "Mo from the precursor alone, if its residues can form solids, and its carbon graphite, with no barrier": [0.0068, 1.7, 0.14, 0.12], "where_the_layer_swings_from_cycle_to_cycle_so_that_the_last_ones'_mean_is_given": "150 °C", "C left in broken ligands by its first dose": [12, 14, 14, 12, 11, 11], "at_125_°C_where_the_cycles_give_no_growth": {"left_on_each_nm2": {"O*": 22, "H*": 9.3, "MoO(Cp)*": 1.3}}}, "optB88-vdW": {"outcomes": {"50 to 125 °C": "no growth of Mo, with solid MoO2 favoured", "150 to 225 °C": "self-limited growth, with solid MoO2 favoured", "250 to 275 °C": "no growth of Mo, with solid MoO2 favoured", "300 to 650 °C": "self-limited growth"}, "°C": [100, 150, 200, 300, 350, 400], "Mo in a cycle": [0, 2.4, 1.7, 0, 2.9, 2.6, 2.8], "Mo from the precursor alone, with no sink for its carbon": [0.0083, 0, 0, 0, 0, 0, 0], "Mo from the precursor alone, if its residues can form solids, and its carbon graphite, with no barrier": [0.01, 0.49, 0.028, 0.024, 0.79], "still_changing_in_the_last_cycle": "175 to 225 °C", "earlier_cycles_that_did_grow_where_the_last_doesn't,_if_ten_or_more": {"250 °C": 47, "275 °C": 21}, "C left in broken ligands by its first dose": [15, 15, 12, 11, 10, 9.9], "at_125_°C_where_the_cycles_give_no_growth": {"left_on_each_nm2": {"O*": 22, "MoO(Cp)*": 2.1, "H*": 1.5, "MoO(CH2CHCH2)*": 0.079}}}, "RPBE": {"outcomes": {"50 to 225 °C": "no growth of Mo, with solid Mo4O11 favoured", "250 to 325 °C": "self-limited growth", "350 to 475 °C": "etching", "500 °C": "no growth of Mo", "525 to 650 °C": "self-limited growth"}, "°C": [100, 150, 200, 300, 350, 400], "Mo in a cycle": [0, 0, 0, 1.7, -0.44, -0.99], "Mo from the precursor alone, with no sink for its carbon": [0, 0, 0, 0, 0.012, 0, 0], "Mo from the precursor alone, if its residues can form solids, and its carbon graphite, with no barrier": [0, 0, 0, 18, 15], "earlier_cycles_that_did_grow_where_the_last_doesn't,_if_ten_or_more": {"100 °C": 19, "125 °C": 32, "150 °C": 56, "175 °C": 43, "200 °C": 46, "225 °C": 52}, "C left in broken ligands by its first dose": [7.1, 9.0, 8.7], "at_225_°C_where_the_cycles_give_no_growth": {"most_limiting_step": "MoCp(CO)* → Mo(Cp)* + CO*, in the dose and purge of O2. Its barrier on the bare face is 1.31 eV. Made ten times faster both ways, it raises the growth a few cycles later from 8.8e-06 to 7.3e-05, the most of 1 tried that pile up no residue. Over the last 20 of 200 more cycles the mean growth is 1.3e-05 with that haste, and 3.8e-06 without."}}, "rev-vdW-DF2, if every adsorbate crowds every other": {"50 to 75 °C": "no growth of Mo, with solid MoO2 favoured", "100 to 275 °C": "no growth of Mo, with solid C favoured", "300 to 650 °C": "no growth of Mo, with solid MoO2 favoured"}}, "one_simulated_cycle": {"about": "Cycle 4 of rev-vdW-DF2's simulation at 350 °C, on each nm². Only the largest amounts are given.", "doses": [{"dose": "Mo(CH2CHCH2)Cp(CO)2", "gases_given_off_less_taken_up": {"H2(g)": 11, "CO(g)": 8.4, "CO2(g)": 2.5, "Mo(CH2CHCH2)Cp(CO)2(g)": -2.5, "CH2CCH2(g)": 0.98, "CH3CHCH2(g)": 0.024}, "left_after_its_purge": {"O*": 12, "C2*": 3.8, "C*": 3.6, "MoO2*": 0.29}}, {"dose": "O2", "gases_given_off_less_taken_up": {"O2(g)": -15, "CO2(g)": 11, "CO(g)": 0.024}, "left_after_its_purge": {"O*": 20, "MoO3*": 0.29}}]}, "simulated_window_up_to_400_°C": {"rev-vdW-DF2": "300 to 400 °C", "r²SCAN+rVV10": "350 to 400 °C", "optB88-vdW": "300 to 400 °C", "rev-vdW-DF2, if every adsorbate crowds every other": "none", "what the precursor's own deposition leaves of each window if its carbon can also become graphite with no barrier": {"rev-vdW-DF2": "300 to 375 °C", "r²SCAN+rVV10": "350 to 400 °C", "optB88-vdW": "300 to 375 °C"}, "caveat": "Within rev-vdW-DF2's window, a long dose of the precursor by itself favours solid C. It might go on decomposing on that solid, which the model can't show, so a real window may end far lower.", "solids_within_a_cycle": "At 350 °C rev-vdW-DF2 favours solid C after Mo(CH2CHCH2)Cp(CO)2, by 0.58 eV an atom; and MoO2 after O2, by 1.55 eV an atom. The model keeps such atoms on top, for another dose to remove, so a real film may be less pure, or that solid.", "self-limited growth, without the window's other conditions": {"rev-vdW-DF2": "125 to 400 °C", "r²SCAN+rVV10": "150 to 400 °C", "optB88-vdW": "150 to 225 and 300 to 400 °C"}}}